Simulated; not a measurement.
{"formula": "La4N2Te2S", "space_group": "C2/m", "property": "relaxed structure and formation energy", "method": {"name": "r²SCAN+rVV10", "program": "dft", "known_error": "On compounds with a large volume per atom in our tests, it missed measured formation enthalpies by 0.06 eV per atom and volumes by 1.7% on average. Its competing phases and elements may have used any of our builds. Put on one zero, their energies agreed within 0.13 meV per atom in nine of ten, but about one magnetic run in fifty ended in another state."}, "notes": ["A learned potential took the relaxation's first steps, and DFT finished it. No distortion of lower symmetry was looked for, except any that an order of spins or orbitals brings, so the crystal may be unstable against one.", "The values with spin–orbit coupling rest on a further run, with no atom moved. All the others leave it out.", "The hull is built from a list of measured and predicted phases of these elements, in the same method. Most of those were relaxed by a learned potential and then loosely by DFT, which in a few left the potential's cell as it was.", "A label such as La1 counts that element's sites, in the structure's order.", "Our list of phases has no other structure of this formula, so none was compared.", "Without spin–orbit coupling, a narrow gap in r²SCAN+rVV10 of a compound of Sb, Te, Hg or Tl can be too wide as well as too narrow."], "structure": {"cell": {"a": 15.764, "b": 4.182, "c": 7.666, "beta": 109.65}, "sites": [["La", "4i", 0.21, 0, 0.1558], ["La", "4i", 0.4636, 0, 0.2346], ["N", "4i", 0.3281, 0, 0.0208], ["Te", "4i", 0.1319, 0, 0.5364], ["S", "2a", 0, 0, 0]], "relaxed_in": "r²SCAN+rVV10", "before_relaxation": {"source": "a calculated one from the Alexandria database", "space_group": "C2/m", "cell": {"a": 15.873, "b": 4.193, "c": 7.727, "beta": 109.81}, "sites": [["La", "4i", 0.2105, 0, 0.1545], ["La", "4i", 0.463, 0, 0.2334], ["N", "4i", 0.3274, 0, 0.0212], ["Te", "4i", 0.1308, 0, 0.5366], ["S", "2a", 0, 0, 0]]}}, "values": {"formation_energy_eV_per_atom": -2.045, "energy_above_hull_meV_per_atom": 0, "cohesive_energy_eV_per_atom": 5.89, "band_gap_eV": 0.83, "gap_is_direct": true, "least_direct_gap_eV": 0.83, "density_g_per_cm3": 6.08, "volume_Å3_per_atom": 26.44, "magnetic_order": "none", "formation_energy_with_spin_orbit_eV_per_atom": -2.043, "band_gap_with_spin_orbit_eV": 0.74, "least_direct_gap_with_spin_orbit_eV": 0.74, "dimensions_of_bonding": 3, "is_polar": false, "nearest_neighbours_Å": {"La–N": 2.21, "La–S": 2.94, "La–Te": 3.39}, "neighbours": {"La1": "3 N (1 at 2.42 and 2 at 2.45 Å), 1 S at 3.12 Å and 3 Te (2 at 3.49 and 1 at 3.53 Å)", "La2": "1 N at 2.21 Å, 2 S at 2.94 Å, 4 Te (2 at 3.39 and 2 at 3.55 Å) and 4 La (2 at 3.84 and 2 at 3.91 Å)", "N": "4 La (1 at 2.21, 1 at 2.42 and 2 at 2.45 Å)", "Te": "7 La at 3.39 to 3.55 Å", "S": "6 La (4 at 2.94 and 2 at 3.12 Å)"}, "shortest_distances_of_other_pairs_Å": {"La–La": 3.7}, "lowest_mixture_of_other_formulas": [{"formula": "La4N2Te3", "space_group": "Pnma", "share_of_atoms": 0.667, "formation_energy_eV_per_atom": -1.927, "structure_is_from": "the Materials Project"}, {"formula": "La4N2S3", "space_group": "Pnnm", "share_of_atoms": 0.333, "formation_energy_eV_per_atom": -2.237, "structure_is_from": "the Materials Project"}], "energy_above_that_mixture_meV_per_atom": -15}, "notes_on_the_results": {"notes": ["Through its 3 N, 3 Te and 1 S, La1 shares a face with 1 La, edges with 11 La, and corners with 7 La. Through its 1 N, 4 Te and 2 S, La2 shares faces with 4 La, edges with 8 La, and corners with 8 La.", "The formation energy is relative to double hcp La, N₂ molecules, trigonal Te and orthorhombic S₈.", "The relaxed crystal is itself among the listed phases, one from Alexandria.", "No moments survive from a start with parallel spins.", "The band gap is direct, at Γ."]}, "run_times": {"relaxation_and_ground_state": ["The learned potential PET-MAD, first guess at the structure, which DFT may not use (9 atoms): 12 s on 4 vCPUs (AMD EPYC).", "r²SCAN+rVV10 single point, 3 runs (9 atoms): from 12 s (60 k-points) to 17 s (48 k-points, spin-polarised) on 4 vCPUs (AMD EPYC), summing to 45 s.", "r²SCAN+rVV10 single point (9 atoms, 192 k-points): 11 s on 16 vCPUs (AMD EPYC).", "r²SCAN+rVV10 relaxation (9 atoms, 80 k-points, 5 steps): 8 s on 16 vCPUs (AMD EPYC).", "r²SCAN+rVV10 single point with band energies (9 atoms, 96 k-points, bands at 178 k-points): 13 s on 16 vCPUs (AMD EPYC).", "r²SCAN+rVV10 single point with band energies, 2 runs (9 atoms, 96 k-points): 13 s (bands at 15 k-points) and 21 s (bands at 13 k-points) on 4 vCPUs (AMD EPYC).", "r²SCAN+rVV10+SOC single point with band energies (9 atoms, 60 k-points, bands at 11 k-points): 18 s on 16 vCPUs (AMD EPYC).", "Together these used 19 vCPU-minutes."]}}